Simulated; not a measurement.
{"formula": "C16H11ClN2OS2", "space_group": "P-1", "property": "spin–orbit splittings at the band edges", "method": {"name": "r²SCAN with spin–orbit coupling", "program": "dft", "known_error": "In our tests on 11 semiconductors with no atom heavier than tellurium, r²SCAN's split-off energies were typically 5% under the measured ones (in Carrier and Wei, arXiv:cond-mat/0403409), while its gaps are usually too narrow, and its spin splittings have had only one test against measurement (Sakano et al., arXiv:1205.3005)."}, "notes": ["The bands, and so the gap, were made self-consistent with spin–orbit coupling, with no atom moved.", "The crystal has an inversion, which with time reversal keeps every level twofold, so no band's spins are split.", "Coordinates of k are in the reciprocal axes of the conventional cell.", "The remaining notes are on the crystal's structure and ground state.", "In a crystal of molecules, the gap in r²SCAN+rVV10 was typically 35 to 45% narrower than by G₀W₀ in our tests."], "structure": {"cell": {"a": 7.981, "b": 8.812, "c": 12.142, "alpha": 104.5, "beta": 93.13, "gamma": 113.71}, "sites": [["C", "2i", 0.0367, 0.3267, 0.2898], ["C", "2i", 0.0426, 0.1847, 0.2111], ["C", "2i", 0.1668, 0.2174, 0.5551], ["C", "2i", 0.1716, 0.2896, 0.6714], ["C", "2i", 0.2019, 0.458, 0.357], ["C", "2i", 0.2112, 0.1753, 0.1986], ["C", "2i", 0.2188, 0.0268, 0.11], ["C", "2i", 0.2413, 0.7175, 0.0653], ["C", "2i", 0.2549, 0.1097, 0.5211], ["C", "2i", 0.2531, 0.4755, 0.9332], ["C", "2i", 0.2601, 0.2489, 0.7546], ["C", "2i", 0.2636, 0.3106, 0.8799], ["C", "2i", 0.3448, 0.0704, 0.6038], ["C", "2i", 0.3438, 0.1367, 0.7197], ["C", "2i", 0.371, 0.45, 0.348], ["C", "2i", 0.3749, 0.3086, 0.2682], ["H", "2i", 0.0856, 0.9181, 0.8424], ["H", "2i", 0.0939, 0.6643, 0.7029], ["H", "2i", 0.0937, 0.2448, 0.4905], ["H", "2i", 0.1036, 0.3737, 0.6975], ["H", "2i", 0.097, 0.9606, 0.0417], ["H", "2i", 0.252, 0.0555, 0.4301], ["H", "2i", 0.3434, 0.0677, 0.0715], ["H", "2i", 0.4087, 0.1037, 0.785], ["H", "2i", 0.4146, 0.9875, 0.5782], ["H", "2i", 0.4975, 0.5542, 0.4016], ["H", "2i", 0.5073, 0.3042, 0.2582], ["O", "2i", 0.2794, 0.228, 0.9445], ["N", "2i", 0.2568, 0.7357, 0.9606], ["N", "2i", 0.2629, 0.5969, 0.8867], ["S", "2i", 0.2225, 0.8672, 0.1806], ["S", "2i", 0.2365, 0.5258, 0.0789], ["Cl", "2i", 0.2007, 0.6391, 0.4552]], "relaxed_in": "r²SCAN+rVV10", "starting_structure": "a measured one from the Crystallography Open Database"}, "values": {"r²SCAN_gap_without_the_coupling_eV": 2.38, "r²SCAN_gap_with_the_coupling_eV": 2.38, "valence_top_at": "near k = (−0.31, 0.12, 0.08)", "conduction_bottom_at": "zone-boundary point k = (0, 0.5, −0.5)", "valence_spin_splitting_meV": 0, "valence_spin_splitting_coefficient_α_eV_Å": 0, "conduction_spin_splitting_meV": 0, "conduction_spin_splitting_coefficient_α_eV_Å": 0}, "ground_state": {"method": "r²SCAN+rVV10", "program": "dft", "energy_above_hull_meV_per_atom": 301, "magnetic_order": "none"}, "notes_on_the_results": {"notes": ["Without the coupling, neither edge is a threefold level that lies clear of the other bands, so no split-off energy is given.", "The remaining notes are on the crystal's structure and ground state.", "Its volume ends 7% smaller than in the measured structure from which it began. The calculation leaves out thermal and zero-point expansion."]}, "run_times": {"this_property": ["r²SCAN single point, 2 runs (66 atoms): 16 s (18 k-points) and 39 s (60 k-points) on 16 vCPUs (Intel Xeon).", "r²SCAN single point with band energies, 2 runs (66 atoms, 18 k-points): 15 s (bands at 45 k-points) and 28 s (bands at 95 k-points) on 16 vCPUs (AMD EPYC).", "r²SCAN+SOC single point with band energies (66 atoms, 18 k-points, with a search for the band edges over many further k-points): 27 s on 16 vCPUs (AMD EPYC).", "Together these used 33 vCPU-minutes."]}}